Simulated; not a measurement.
{"formula": "RhGe", "space_group": "Pnma", "property": "surface energy and work function", "of": {"face": "(0 0 1)", "termination": "Ge, with Rh at 0.88 Å beneath it as cut"}, "method": {"name": "r²SCAN on a slab", "program": "dft", "known_error": "In our r²SCAN tests, work functions were 0.2 eV too low on average and up to 0.7 (37 faces of 16 crystals), and five elements' mean surface energies within 21% of measurement; compounds' are untested."}, "notes": ["The surface stress is rough: in our test on one face of a metal, it went from 0.8 to 1.9 N/m with the mesh and the thickness.", "The cut breaks 21.2 Rh–Ge (2.47 to 2.56 Å) and 10.6 Rh–Rh (3.10 Å) bonds per nm², for the two new faces together.", "The slab is bare and stoichiometric. A learned potential (PET-OMat) chose its cut and starting positions, from which r²SCAN relaxed it. A reconstruction may have been missed, and no other thickness was tried."], "structure": {"cell": {"a": 5.654, "b": 3.334, "c": 6.412}, "sites": [["Rh", "4c", 0.0043, 0.25, 0.204], ["Ge", "4c", 0.1925, 0.25, 0.5664]], "relaxed_in": "r²SCAN", "starting_structure": "a measured one from the Crystallography Open Database", "slab": {"atoms": 16, "thickness_A": 12.8, "surface_cell": {"a": 3.33, "b": 5.65, "gamma": 90.0}}}, "values": {"surface_energy_J_per_m2": 1.66, "work_function_eV": 4.57, "tensile_surface_stress_averaged_over_directions_N_per_m": -0.6, "outer_atoms_move_out_from_slab_middle_A": {"Ge": -0.22}}, "ground_state": {"method": "r²SCAN", "program": "dft", "energy_above_hull_meV_per_atom": 0, "magnetic_order": "none"}, "run_times": {"this_property": ["The learned potential PET-OMat, first guess at the structure, which DFT may not use (8 atoms): 9 s on 4 vCPUs (AMD EPYC).", "The learned potential PET-OMat, screening and relaxations of candidate slabs, 3 runs (at most 112 atoms): from 37 s (1 face) to 2.3 min (13 faces) on 16 vCPUs, summing to 3.6 min.", "r²SCAN relaxation in a fixed cell (32 atoms, 35 k-points, cell with vacuum, 4 steps): 53 s on 4 vCPUs (AMD EPYC 9R45).", "r²SCAN single point, 3 runs: from 58 s (8 atoms, 1,760 k-points) to 94 s (32 atoms, 80 k-points, cell with vacuum) on 4 vCPUs, summing to 3.5 min.", "r²SCAN relaxation in a fixed cell, 2 runs (cell with vacuum): 15 s (16 atoms, 77 k-points, 5 steps) and 26 s (24 atoms, 55 k-points, 4 steps) on 16 vCPUs (AMD EPYC).", "r²SCAN single point, 3 runs: from 14 s (8 atoms, 1,870 k-points) to 32 s (24 atoms, 119 k-points, cell with vacuum) on 16 vCPUs (AMD EPYC), summing to 67 s.", "Together these used 1.7 vCPU-hours.", "These runs were for 3 cuts of its faces together."]}}